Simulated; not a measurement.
{"formula": "NH4NaMnP2O7·3H2O", "space_group": "Cc", "property": "altermagnetism and spin splitting", "method": {"name": "r²SCAN+U (U = 1.7 eV on Mn)", "program": "dft", "known_error": "Its classing of a given order agreed with a second analysis for all 137 antiferromagnets in our tests, and r²SCAN overstated the largest splitting by 40% in the one metal that we set against photoemission (Yang et al., arXiv:2405.12575)."}, "notes": ["These values belong to the calculated collinear order, which may well not be the real one, and another order would have others.", "In the calculated order, spins are opposed in all of the Mn–Mn pairs at 5.14 Å and in none at 5.57 Å. The real crystal's pattern can be another.", "A mean splitting is over a k-mesh with points where symmetry allows no splitting, which in our tests made it typically 5% too low, and can hide most of a small one.", "The remaining notes are on the crystal's structure and ground state.", "In our tests on oxides of divalent Mn or Ni, the gap in r²SCAN with a U was mostly too narrow, by up to 1.8 eV.", "r²SCAN+U can choose the wrong magnetic order, or give one to a crystal that really has none."], "structure": {"cell": {"a": 10.067, "b": 16.268, "c": 5.575, "beta": 103.93}, "sites": [["Na", "4a", 0.0053, 0.0606, 0.0015], ["Mn", "4a", 0.0378, 0.2569, 0.7725], ["P", "4a", 0.3312, 0.3727, 0.9028], ["P", "4a", 0.3508, 0.2123, 0.6939], ["O", "4a", 0.1506, 0.1811, 0.0989], ["O", "4a", 0.1553, 0.0375, 0.7353], ["O", "4a", 0.1764, 0.3605, 0.8579], ["O", "4a", 0.1958, 0.2023, 0.5991], ["O", "4a", 0.3646, 0.4559, 0.8134], ["O", "4a", 0.3819, 0.3096, 0.7132], ["O", "4a", 0.405, 0.038, 0.2492], ["O", "4a", 0.403, 0.177, 0.9538], ["O", "4a", 0.4085, 0.3488, 0.1619], ["O", "4a", 0.4285, 0.1806, 0.5111], ["N", "4a", 0.1418, 0.4356, 0.3189], ["H", "4a", 0.0552, 0.4724, 0.2898], ["H", "4a", 0.1476, 0.4018, 0.4763], ["H", "4a", 0.1355, 0.3971, 0.1696], ["H", "4a", 0.1581, 0.0915, 0.6617], ["H", "4a", 0.1591, 0.1949, 0.2738], ["H", "4a", 0.2441, 0.1757, 0.08], ["H", "4a", 0.2279, 0.4728, 0.3381], ["H", "4a", 0.2429, 0.0119, 0.7349], ["H", "4a", 0.3958, 0.0691, 0.0966], ["H", "4a", 0.4133, 0.0831, 0.3698]], "relaxed_in": "r²SCAN+U (U = 1.7 eV on Mn)", "starting_structure": "a measured one from the Crystallography Open Database"}, "values": {"is_altermagnet": true, "largest_spin_moment_within_a_sphere_μB": 4.28, "wave_type": "d", "mean_splitting_in_the_top_1_eV_of_filled_states_eV": 0.001, "mean_splitting_in_the_bottom_1_eV_of_empty_states_eV": 0.006, "largest_splitting_in_those_filled_states_eV": 0.006, "is_clearly_below_other_sorts_of_order": false, "best_other_order_less_best_altermagnet_meV_per_magnetic_atom": 0.0}, "ground_state": {"method": "r²SCAN+U", "program": "dft", "energy_above_hull_meV_per_atom": 0, "magnetic_order": "antiferromagnetic"}, "notes_on_the_results": {"notes": ["It is an altermagnet, of d-wave type. No translation or inversion takes one spin's atoms to the other's, but a glide reflection does. So the two spins' bands are split, with a sign that changes across two surfaces through Γ. Of the orders that were searched, the best that isn't an altermagnet lies within 0.5 meV per Mn of it, which is too close to rank. That compares the best order of each sort on the structure and k-points of the search's rougher runs, and so leaves out what each gains by relaxing. The two oppose about the same shares of the near pairs of spins, so a list of orders by those shares may show them as one. An order that alternates from cell to cell is no altermagnet. For each of the 5 distinct ways to double the cell, the one that is most like this order was also run, with no atom moved from this order's own relaxed structure. The lowest of those, which alternates across the (010) planes, lies within 0.5 meV per Mn of it, which is too close to rank. The energy that is given for the best other order counts the lowest of the doubled cells too.", "The splittings leave out spin–orbit coupling, and are between each band and the same band of the other spin at its k-point. The largest splitting found in the top 1 eV of the filled states is 0.006 eV, between −0.09 and −0.09 eV from the valence top, at the zone-boundary point k = (0.5, 0.5, 0). Bands are paired in order of energy, which understates a splitting where they cross. Here k is in the reciprocal axes of the conventional cell."]}, "run_times": {"this_property": ["r²SCAN+U single point, 6 runs (spin-polarised): from 57 s (50 atoms, 72 k-points) to 1.7 min (100 atoms, 36 k-points) on 16 vCPUs (AMD EPYC), summing to 7.6 min."]}}